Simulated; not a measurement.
{"formula": "TlInSe2", "space_group": "I4/mcm", "property": "relaxed structure and ground state", "method": {"name": "rev-vdW-DF2", "program": "VASP 6.6.1", "in_general": "The crystal is relaxed with density functional theory in VASP, a plane-wave PAW code, using rev-vdW-DF2, a nonlocal van der Waals functional, with spin. DFT starts from a learned potential's guess (PET-MAD or PET-OMat) where that lies near the starting structure, and from the starting structure too where the guess goes far. A few collinear magnetic orders are tried wherever a moment survives, and the relaxation keeps the starting symmetry unless such an order lowers it. All this is at 0 K, for perfectly ordered crystals, without zero-point energy, spin–orbit coupling or a Hubbard U. VASP gives the energies, forces and stresses, and our own optimiser moves the atoms and the cell, with the stress corrected for the finite cutoff.", "caveats": ["Spin–orbit coupling, which is left out, may narrow or close this gap. In our tests on 202 insulators with thallium, pooled over methods from PBE and r²SCAN to hybrids and G₀W₀, it took 0.15 eV off the gap in the median, and up to 1.0."]}, "structure": {"cell": {"a": 8.086, "c": 6.909}, "sites": [["Tl", "4a", 0, 0, 0.25], ["In", "4b", 0, 0.5, 0.25], ["Se", "8h", 0.1754, 0.6754, 0]], "relaxed_in": "rev-vdW-DF2", "starting_structure": "a measured one from the Crystallography Open Database", "before_relaxation": {"space_group": "I4/mcm", "cell": {"a": 8.064, "c": 6.833}, "sites": [["Tl", "4a", 0, 0, 0.25], ["In", "4b", 0, 0.5, 0.25], ["Se", "8h", 0.174, 0.674, 0]]}}, "values": {"volume_Å3_per_atom": 28.23, "density_g_per_cm3": 7.02, "formation_energy_eV_per_atom": -0.517, "band_gap_eV": 0.6, "least_direct_gap_eV": 0.6, "magnetic_order": "none"}, "measured": ["Measured at an unlisted temperature: a = 8.064 Å and c = 6.833 Å (Banys et al., Materials Letters 9, 269, 1990; COD 1537727). The relaxed volume is 1.7% larger. In the measured cell, the relaxed fractional coordinates put every atom within 0.02 Å of its measured place."], "notes_on_the_results": {"notes": ["Relaxed TlInSe₂: space group I4/mcm, 8 atoms in the primitive cell, 28.23 Å³ per atom, 7.02 g/cm³", "Neighbours: Tl has 8 Se at 3.45 Å and 2 Tl at 3.45 Å. In has 4 Se at 2.65 Å [InSe₄ tetrahedron, angles 99 to 115°]. Se has 2 In at 2.65 Å (81° apart) and 4 Tl at 3.45 Å. The shortest In–In distance is 3.45 Å.", "Formation energy: −0.517 eV per atom, from hcp Tl (space group P6_3/mmc), tetragonal In (space group I4/mmm) and trigonal Se (space group P3_121).", "Magnetism: no moments survive from a start with parallel spins.", "Band gap (rev-vdW-DF2): 0.60 eV, direct, at the zone-boundary point k = (1, 0, 0). Spin–orbit coupling, which is left out, may narrow or close this gap. In our tests on 202 insulators with thallium, pooled over methods from PBE and r²SCAN to hybrids and G₀W₀, it took 0.15 eV off the gap in the median, and up to 1.0. Here k is in the reciprocal axes of the conventional cell."]}, "run_times": {"this_calculation": ["VASP, rev-vdW-DF2 single point (8 atoms, 3×3×3 k-mesh, spin-polarised, light settings): 31 s on 16 vCPUs (Intel Xeon).", "The learned potential PET-OMat, finite-difference Hessian to precondition DFT's relaxation, 2 runs (8 atoms): 9 to 10 s each on 4 vCPUs (AMD EPYC).", "VASP, rev-vdW-DF2 relaxation, 2 runs (8 atoms): 1.7 min (3×3×3 k-mesh, 4 steps) and 2.2 min (5×5×5 k-mesh, 3 steps) on 16 vCPUs (AMD EPYC).", "VASP, rev-vdW-DF2 single point with band energies (8 atoms, 5×5×5 k-mesh, bands at 64 k-points): 2.0 min on 16 vCPUs (AMD EPYC).", "Together these used 1.7 vCPU-hours."]}}